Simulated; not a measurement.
{"step": "CH3CNC(CH3)NC(CH2)CH2* → CH2C(CH2)NC(CH3)NCCH2* + H*", "face": "δ-Ni₂Si(100)", "about": "Part of a network of reactions for the thermal atomic layer deposition of Ni2Si on itself. The slab was cut from the crystal at rev-vdW-DF2's lattice (a = 5.016, b = 3.715, c = 7.040 Å), and is 6.9 Å thick, with its lowest 44% of atoms held and Ni outermost. In rev-vdW-DF2 it had the lowest surface energy, by only 1 to 3%, of 57 endings of 9 low-index faces that aren't polar, each in its smallest cell, at chemical potentials midway between those of the film's equilibria with its two neighbouring solids. In rev-vdW-DF2's tests of this slab with Cl, CO and an adatom, a finer k-mesh than the energies' moved an energy of adsorption by up to 0.007 eV (0.5%), a wider cell (where the site was the same) by 0.009 eV (0.7%), and more held layers by 0.07 eV (5.0%), where the percentages are of those energies' mean size. The film is taken to be this form of the crystal, though it may grow in another, or be amorphous.", "method": "Plane-wave PAW DFT in our DFT code. rev-vdW-DF2 made the structures and vibrations, from starts that learned potentials proposed, and r²SCAN+rVV10, optB88-vdW and RPBE are single points on those structures. optB88-vdW is close kin to rev-vdW-DF2, so their agreement shows little, and RPBE has no dispersion, so it binds large fragments too weakly. A star marks what is adsorbed. Each fragment is alone in its cell on a clean face, where a film that grows is crowded and rough. Energies are electronic, with no zero-point energy unless they say so. The slab is Ni48Si24, with its lowest 32 atoms held, in a cell of 1.05 nm² by 25 Å, with a dipole correction. Its k-mesh is 2×2 shifted for structures and 3×3 for energies, which are extrapolated from a Gaussian smearing of 0.2 eV. Each energy had a search for lower electronic states. rev-vdW-DF2's also tested for a magnet, and the other methods have spin only where it found one. Wavenumbers are with the slab held still, so by the reduced mass the stretch of a bond to one of its atoms is too low, by up to about half where that atom is much the lighter. Reactants and products are each at their lowest found, and apart, from runs that aren't among those timed here. Atoms count as bonded within 1.22 times the sum of their covalent radii plus 0.1 Å, and hollows of different stacking aren't told apart.", "search": "The learned potential PET-MAD began 18 scans and 40 guesses with the bonds half made, and refined the lowest, which it also tried at 24 other places. Another learned potential climbed from 32 copies of the lowest tops. DFT tried 4 of the lowest paths, and a lower one may exist. Moves between sites and conformers are taken to be faster than the step. One calculator jumped between all these structures, which is the likely cause of any warning on its trajectory's energy.", "known_errors": ["Against 15 barriers of small molecules on Ru, Rh, Ir and NiAl, derived from measurements (three are those of functionals that match molecular beams, one of them RPBE), the mean absolute error was 0.41 eV (46% of the mean size) in rev-vdW-DF2, 0.50 (55%) in r²SCAN+rVV10, 0.35 (39%) in optB88-vdW and 0.16 (18%) in RPBE. On average rev-vdW-DF2 put the 7 from the gas 0.56 eV (77%) too low, the 5 splittings on the surface 0.29 eV (31%) too low and the 3 recombinations 0.28 eV (22%) too high. In rev-vdW-DF2, 29 differences between them of over 0.2 eV (0.87 on average) were 58% off, and 86% had the right sign. So rev-vdW-DF2 missed our pass mark (0.2 eV and 25%, with differences under 50% off and 85% right in sign). RPBE met it. Trends between faces are barely tested. No measured case had a halogen, a precursor or a large ligand, or was on Mo or a silicide.", "A random 162 steps were searched again on PET-MAD alone, about three times as hard and from another seed. In rev-vdW-DF2 its top was over 0.1 eV lower (about 14% of a typical barrier) in 24, and that much higher in 11. Only 10 of the lower ones were converged saddles that lead to the products, and those were at most 0.5 eV lower.", "As a test of the program alone, VASP made r²SCAN+rVV10 single points on the same structures for 1099 steps of smaller fragments without spin. Its barriers differed from our DFT code's by a mean 0.004 eV (0.6% of their mean size), and by at most 0.03."], "outcome": "The top is a saddle that was converged on DFT's forces, with a negative curvature along its mode. DFT relaxations from its two sides gave the structures before and after it. Those could stop at 0.05 eV/Å, so either may be a shelf and no true minimum.", "top_above_the_reactants_eV": {"rev-vdW-DF2": 0.69, "r²SCAN+rVV10": 0.69, "optB88-vdW": 0.79, "RPBE": 0.98, "range": "0.29 eV, 37% of their mean size (0.10 eV without RPBE)"}, "reaction_energy_eV": {"rev-vdW-DF2": 0.08, "r²SCAN+rVV10": 0.06, "optB88-vdW": 0.15, "RPBE": 0.36, "range": "0.30 eV, 185% of their mean size (0.09 eV without RPBE)", "signs": "agree"}, "rates": {"about": "By transition-state theory, at kT/h over the highest in free energy of the top and the two sides, with no tunnelling, diffusion or count of equivalent paths. Where two fragments meet, a constant is per site, and is to be multiplied by both coverages. The adsorbate's atoms vibrate harmonically on a rigid slab, with imaginary modes and those under 50 cm⁻¹ raised to that, which understates the entropy of what is loosely bound.", "°C": [200, 300, 400], "forward": {"rev-vdW-DF2_zero_point_change_to_the_top_eV": -0.16, "rev-vdW-DF2_prefactor_over_the_top_at_300_°C_per_s": "7.4e+11", "log10_rate_constant_per_s": {"rev-vdW-DF2": [6.2, 7.2, 7.9], "r²SCAN+rVV10": [6.1, 7.1, 7.9], "optB88-vdW": [5.1, 6.3, 7.2], "RPBE": [3.0, 4.6, 5.7], "range": [3.2, 2.6, 2.2], "range_without_RPBE": [1.1, 0.9, 0.7]}}, "backward": {"rev-vdW-DF2_zero_point_change_to_the_top_eV": -0.02, "rev-vdW-DF2_prefactor_over_the_top_at_300_°C_per_s": "6.2e+12", "log10_rate_constant_per_s": {"rev-vdW-DF2": [6.6, 7.7, 8.5], "r²SCAN+rVV10": [6.3, 7.4, 8.3], "optB88-vdW": [6.3, 7.4, 8.2], "RPBE": [6.3, 7.5, 8.3], "range": [0.3, 0.3, 0.3], "range_without_RPBE": [0.3, 0.3, 0.3]}}}, "in_rev-vdW-DF2": {"apart": {"CH3CNC(CH3)NC(CH2)CH2*": "C to 1 Ni (×4); N to 1 Ni; N to 1 Si", "CH2C(CH2)NC(CH3)NCCH2*": "C to 1 Ni (×5); N to 1 Si; N to 1 Ni", "H*": "H to 2 Ni"}, "along_the_path": {"before": {"eV_against_the_top_on_the_structures_mesh": -0.6, "parting_C16–H18_Å": 1.1, "bonded": "C to 1 Ni (×4); N to 1 Si; N to 1 Ni"}, "top": {"eV_against_the_top_on_the_structures_mesh": 0.0, "parting_C16–H18_Å": 1.54, "bonded": "C to 1 Ni (×4); N to 1 Si; N to 1 Ni; H to 1 Ni"}, "after": {"eV_against_the_top_on_the_structures_mesh": -0.36, "parting_C16–H18_Å": 2.43, "bonded": "C to 1 Ni (×5); N to 1 Si; N to 1 Ni; H to 2 Ni"}}, "at_the_top": {"bonds_to_the_slab_Å": {"C1–Ni(s)": [2.02], "C4–Ni(s)": [2.14], "C5–Ni(s)": [2.03], "N8–Si(s)": [1.86], "N14–Ni(s)": [1.93], "C15–Ni(s)": [1.92], "H18–Ni(s)": [1.63]}, "own_bonds_Å": {"C1–C4": 1.41, "C4–C5": 1.48, "C4–N8": 1.45, "N8–C9": 1.35, "C9–C10": 1.5, "C9–N14": 1.34, "N14–C15": 1.37, "C15–C16": 1.44}, "bader_charge_e": -1.24, "bader_charges_e": {"C1": -0.13, "C4": 0.23, "C5": -0.15, "N8": -1.37, "C9": 1.01, "C10": 0.03, "N14": -1.2, "C15": 0.26, "C16": -0.13}, "work_function_eV": {"clean": 4.95, "with_it": 3.9}, "d_band_centre_of_the_bonded_atoms_when_clean_eV": -1.39, "largest_move_of_a_slab_atom_Å": 0.59, "wavenumbers_cm-1": "938i 77 128 156 179 185 218 236 244 286 289 320 352 379 446 450 476 533 553 585 623 670 708 720 729 806 833 846 917 949 975 999 1007 1013 1057 1094 1200 1248 1311 1350 1365 1387 1392 1409 1431 1434 1441 1451 2947 2949 2980 3008 3021 3030 3040 3047 3122", "structure_Å": "C1 0.00 0.00 2.06; H2 0.43 -0.99 2.25; H3 0.47 0.85 2.56; C4 -1.35 0.10 1.67; C5 -2.17 1.33 1.77; H6 -1.64 2.10 2.36; H7 -3.17 1.14 2.18; N8 -2.00 -1.13 1.23; C9 -2.98 -1.77 1.89; C10 -3.31 -1.41 3.31; H11 -3.66 -2.29 3.85; H12 -2.43 -0.99 3.81; H13 -4.10 -0.64 3.35; N14 -3.53 -2.80 1.26; C15 -4.70 -3.51 1.40; C16 -5.88 -2.87 1.92; H17 -6.74 -3.53 2.09; H18 -6.11 -1.76 0.87; H19 -5.77 -2.11 2.70; Ni(s) 0.04 0.26 0.05; Ni(s) -2.54 2.40 0.09; Si(s) -1.57 -1.50 -0.54; Ni(s) -3.08 -3.25 -0.57; Ni(s) -4.80 -4.92 0.10; Ni(s) -7.32 -2.49 0.06"}}, "run_times": ["a search for a fragment's poses with the learned potential PET-MAD (91 atoms): 979 s on 16 vCPUs (Intel Xeon).", "a search for a step's saddles with the learned potential PET-MAD (91 atoms): 1,347 s on 16 vCPUs (AMD EPYC).", "rev-vdW-DF2 search for a saddle and its ends in our DFT code, with the learned potential PET-MAD choosing the steps, 2 runs (91 atoms): 520 to 929 s each on 16 vCPUs (AMD EPYC).", "rev-vdW-DF2 relaxation of a slab in our DFT code (72 atoms): 23 s on 16 vCPUs (AMD EPYC).", "rev-vdW-DF2 single point on a slab in our DFT code, with a search for lower electronic states, 3 runs (72 to 91 atoms): 17 to 595 s each on 16 vCPUs (AMD EPYC, Intel Xeon).", "r²SCAN+rVV10 single point on a slab in our DFT code, with a search for lower electronic states, 2 runs (72 to 91 atoms): 100 to 994 s each on 16 vCPUs (AMD EPYC, Intel Xeon).", "optB88-vdW single point on a slab in our DFT code, with a search for lower electronic states, 2 runs (72 to 91 atoms): 37 to 267 s each on 16 vCPUs (AMD EPYC, Intel Xeon).", "RPBE single point on a slab in our DFT code, with a search for lower electronic states, 2 runs (72 to 91 atoms): 30 to 209 s each on 16 vCPUs (AMD EPYC, Intel Xeon).", "searches for saddles and their ends with a learned potential, and not DFT (91 atoms): 17 s on one shared H100.", "rev-vdW-DF2 force constants of an adsorbate by finite differences in our DFT code, 4 runs (91 atoms): 410 to 1,678 s each on 16 vCPUs (AMD EPYC, Intel Xeon)."]}